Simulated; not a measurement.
{"film": "amorphous In–Ga oxide (In:Ga = 1:5)", "defect": "an oxygen vacancy", "method": "Plane-wave PAW DFT in VASP 6.6.1, with the potentials In_d, Ga_d_GW, Zn, O and H, at 450 eV, in a periodic amorphous cell of about 72 metal atoms, made self-consistent at the one k-point (¼, ¼, ¼). Each run begins with a rough one in PBEsol, which in a charged cell gives a BRMIX warning, as it starts from neutral atoms. Every run is a single point at a structure that r²SCAN relaxed in our DFT code, in a cell that a learned potential had quenched. A defect's structure is a minimum from a search about one site. It needn't be the lowest there, nor its charge the stable one. The cell has one defect for about 100 O, and a uniform background cancels any charge. Its O are matched to the perfect film's by the least movement, which also names any vacant site, and a distance from the defect is from the nearest of that site and its H. r²SCAN and LAK are meta-GGAs, and HSE06 is a screened hybrid. A hyperfine coupling, as ESR or ENDOR sees it, is between the cell's one unpaired electron and a nucleus, with the atoms at rest, scalar relativity and no spin–orbit coupling. It has an isotropic (Fermi contact) part and a dipolar one, and its principal values include both. The core's polarisation is included for O, and left out for the metals. The nuclear g-factors are 5.586 for ¹H, −0.758 for ¹⁷O, 1.231 for ¹¹⁵In, 1.344 for ⁶⁹Ga and 0.350 for ⁶⁷Zn, from PySCF's table. An atom's spin is that within its own sphere, so the atoms' spins add up to less than one, and H's small sphere holds only about 37% of a neutral H atom's. The spread is the share of the atoms over which the spin lies, by the participation ratio of their spins' sizes. The pattern's standard deviation is that in field of all the ESR lines together, resolved splittings included, from the couplings of all the cell's In, Ga and H, taken as those isotopes, over all directions, at a g of 2 and in a much greater field. It isn't one line's width, and where one nucleus gives most of it, ESR may see separate lines. In, Ga and Zn count as bonded to O within 2.65, 2.35 and 2.5 Å, and to H within 2.45, 2.2 and 2.25, and H to O within 1.3.", "film's_making": "The film is modelled by 8 cubic, periodic and stoichiometric cells of 180 atoms, with no surface and no hydrogen of their own. A learned potential cooled each from a melt, at 10 K/ps from 1,900 to 700 K, at no pressure. r²SCAN relaxed the cells to zero pressure, though a cube keeps a shear stress of about 1 GPa, and aged them: it put a vacancy (neutral, and +2) or a proton at each O, or a hydride beside each metal atom, relaxed, undid that and relaxed again, and kept any form that was over 0.04 eV lower with no O–O or metal–metal bond. A wider search can still find lower ones. A sputtered or ALD film isn't made so, and its structure may differ.", "known_errors": "Such a form is almost never the stable one, and many sites have none. Of about 2,100, 99% lay over the mean of the two neighbouring charges in HSE06, and a neutral H atom by 1.7 to 3.2 eV. In eight small radicals in r²SCAN, each element's largest principal values were on average within 3% of those of PySCF with all electrons. In another, whose spin lies in a p orbital of O, r²SCAN's isotropic part there was 50% too large, and HSE06's 4%. At a Zn with spin in its d shell, the core's term that is left out can exceed the isotropic coupling. In six defects' cells in r²SCAN, four k-points moved the largest isotropic coupling by at most 3%, though in three the gap closed, so a larger cell, which wasn't tried, might not hold the electron so. LAK's and HSE06's values are at r²SCAN's structure, and would differ at their own. No second code has repeated a film.", "lab_check": "Against the largest principal values at ten nuclei, of interstitial Zn in ZnSe, H in CaF₂, muonium in MgO and the radicals ZnH, GaO and InO, HSE06's median miss was 5%, with eight within 30%, which passes our bars of 15% and three quarters. r²SCAN's was 5%, and LAK's 6%. But the only Ga and In among them, in GaO and InO, were 46 and 68% too small in HSE06, 30 and 44% in r²SCAN, and 10 and 12% in LAK. We found no measured coupling of a vacancy, or in a film.", "series": "Hyperfine couplings: oxygen vacancies in amorphous In–Ga oxide (In:Ga = 1:5)", "cell": {"name": "cell 2, site 125", "atoms_with_no_defect": "In12 Ga60 O108", "side_Å": 12.98, "film's_density_g/cm³": 5.5}, "charge": "+1", "metals_about_the_vacant_site_in_the_perfect_film": "Ga3", "atoms_within_4_Å_of_the_defect_or_described_below,_by_their_numbers_in_this_cell,_xyz_in_Å": "the vacant site: 0.00 0.00 0.00; Ga 35: -0.86 -0.81 1.07; Ga 48: 1.00 1.27 0.84; Ga 57: 1.39 -0.99 -1.29; O 117: 1.86 0.74 -0.87; O 112: -2.31 -0.91 -0.13; O 125: -0.22 -1.16 -2.21; O 132: 1.55 -2.11 0.14; O 126: -0.44 2.06 2.03; O 104: 2.18 0.35 1.94; O 96: -0.68 -0.46 2.92; O 162: -0.86 -2.58 1.64; Ga 64: -1.79 -2.10 -1.68; O 109: 1.32 3.02 0.46; O 101: -0.46 1.52 -3.42; Ga 40: -0.39 -0.29 -3.84; In 10: 3.17 -1.62 1.60; O 100: 2.67 -1.49 -2.50; Ga 51: -0.78 1.21 3.69; Ga 32: 3.36 1.53 -1.74; In 1: -4.25 -0.84 1.08", "electrons": "one more than O²⁻, OH⁻, H⁻ and H₂ need", "spin's_spread": {"r²SCAN": 0.041, "LAK": 0.041, "HSE06": 0.038}, "atom_with_the_most_spin_in_its_sphere": {"r²SCAN": "Ga 35", "LAK": "Ga 35", "HSE06": "Ga 35"}, "nuclei,_which_are_any_H_and_the_atoms_with_the_most_spin_or_contact_density": [{"nucleus": "⁶⁹Ga of atom 35", "neighbours": "O at 1.86, 1.89 and 1.89 Å; nearest metal Ga at 2.80 Å", "from_the_defect_Å": 1.6, "in_the_perfect_film": "O at 1.80, 1.84, 1.86 and 1.87 Å; nearest metal Ga at 2.76 Å", "moved_from_there_Å": 0.35, "spin_in_s,_p_and_d": {"r²SCAN": "0.082 0.097 0.014", "LAK": "0.083 0.096 0.012", "HSE06": "0.085 0.100 0.015"}, "isotropic_coupling_MHz": {"r²SCAN": 1555, "LAK": 1591, "HSE06": 1588}, "principal_values_MHz": {"r²SCAN": [1487, 1493, 1684], "LAK": [1522, 1525, 1728], "HSE06": [1520, 1524, 1722]}}, {"nucleus": "⁶⁹Ga of atom 48", "neighbours": "O at 1.82, 1.86, 1.99 and 2.03 Å; nearest metal Ga at 2.81 Å", "from_the_defect_Å": 1.82, "in_the_perfect_film": "O at 1.82, 1.85, 1.86, 2.01 and 2.18 Å; nearest metal Ga at 2.87 Å", "moved_from_there_Å": 0.15, "spin_in_s,_p_and_d": {"r²SCAN": "0.034 0.050 0.014", "LAK": "0.032 0.048 0.014", "HSE06": "0.035 0.052 0.015"}, "isotropic_coupling_MHz": {"r²SCAN": 634, "LAK": 604, "HSE06": 637}, "principal_values_MHz": {"r²SCAN": [596, 597, 709], "LAK": [563, 564, 683], "HSE06": [597, 599, 713]}}, {"nucleus": "¹⁷O of atom 112", "neighbours_(and_how_many_O_each_metal_has)": "Ga at 1.89 Å (3 O), Ga at 2.03 Å (5 O), In at 2.29 Å (6 O)", "from_the_defect_Å": 2.49, "in_the_perfect_film": "Ga at 1.84 Å (4 O), Ga at 1.89 Å (4 O), In at 2.10 Å (6 O)", "moved_from_there_Å": 0.9, "spin_in_s,_p_and_d": {"r²SCAN": "0.006 0.074 0.000", "LAK": "0.006 0.079 0.000", "HSE06": "0.006 0.070 0.000"}, "isotropic_coupling_MHz": {"r²SCAN": -49.2, "LAK": -52.4, "HSE06": -45.7}, "principal_values_MHz": {"r²SCAN": [-34.2, -34.9, -78.7], "LAK": [-37.4, -38.4, -81.5], "HSE06": [-31.3, -31.8, -74.0]}}, {"nucleus": "¹⁷O of atom 96", "neighbours_(and_how_many_O_each_metal_has)": "Ga at 1.85 Å (4 O), Ga at 1.89 Å (3 O), Ga at 1.96 Å (6 O)", "from_the_defect_Å": 3.03, "in_the_perfect_film": "Ga at 1.84 Å (4 O), Ga at 1.87 Å (4 O), Ga at 1.95 Å (6 O)", "moved_from_there_Å": 0.07, "spin_in_s,_p_and_d": {"r²SCAN": "0.005 0.064 0.000", "LAK": "0.005 0.065 0.000", "HSE06": "0.005 0.063 0.000"}, "isotropic_coupling_MHz": {"r²SCAN": -41.7, "LAK": -44.1, "HSE06": -40.6}, "principal_values_MHz": {"r²SCAN": [-28.3, -28.8, -67.8], "LAK": [-31.6, -31.6, -69.0], "HSE06": [-27.5, -28.0, -66.5]}}, {"nucleus": "⁶⁹Ga of atom 32", "neighbours": "O at 1.84, 1.84, 1.85 and 1.90 Å; nearest metal Ga at 3.17 Å", "from_the_defect_Å": 4.08, "in_the_perfect_film": "O at 1.82, 1.85, 1.85 and 1.85 Å; nearest metal Ga at 3.15 Å", "moved_from_there_Å": 0.2, "spin_in_s,_p_and_d": {"r²SCAN": "0.004 0.005 0.001", "LAK": "0.004 0.005 0.001", "HSE06": "0.003 0.005 0.001"}, "isotropic_coupling_MHz": {"r²SCAN": 71.1, "LAK": 66.7, "HSE06": 64.0}, "principal_values_MHz": {"r²SCAN": [67.6, 67.7, 78.1], "LAK": [63.0, 63.1, 74.1], "HSE06": [60.6, 60.6, 70.7]}}, {"nucleus": "¹¹⁵In of atom 1", "neighbours": "O at 2.07, 2.12, 2.16, 2.26, 2.29 and 2.52 Å; nearest metal Ga at 2.90 Å", "from_the_defect_Å": 4.47, "in_the_perfect_film": "O at 2.09, 2.10, 2.11, 2.17, 2.25 and 2.39 Å; nearest metal Ga at 2.92 Å", "moved_from_there_Å": 0.67, "spin_in_s,_p_and_d": {"r²SCAN": "0.001 0.001 0.001", "LAK": "0.001 0.001 0.001", "HSE06": "0.001 0.001 0.001"}, "isotropic_coupling_MHz": {"r²SCAN": 45.2, "LAK": 35.6, "HSE06": 35.1}, "principal_values_MHz": {"r²SCAN": [43.1, 43.8, 48.8], "LAK": [33.5, 34.2, 39.2], "HSE06": [33.1, 33.7, 38.6]}}], "ESR_pattern's_standard_deviation_mT": {"whole": {"r²SCAN": 67.5, "LAK": 68.3, "HSE06": 68.7}, "without_the_nucleus_that_adds_most": {"r²SCAN": 26.1, "LAK": 24.7, "HSE06": 26.0}}, "run_times": ["r²SCAN single point with spin, and hyperfine couplings, in VASP (179 atoms): 1,777 s on 16 vCPUs (AMD EPYC).", "LAK single point with spin, and hyperfine couplings, in VASP (179 atoms): 1,937 s on 16 vCPUs (AMD EPYC).", "HSE06 single point with spin, and hyperfine couplings, in VASP (179 atoms): 4,427 s on 32 vCPUs (Intel Xeon)."]}